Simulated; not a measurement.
{"material": "amorphous SiO₂/largely crystalline HfO₂ with an oxide layer of 50% Sr and 50% Zr", "family": "dipole layers between amorphous silica and largely crystalline hafnia", "design": {"dopant": "Zr", "codopant": "Sr", "share": 50}, "added_cations_1e14_per_cm2": {"Sr": 3.63, "Zr": 3.63}, "method": "Learned potentials made this structure. NEP89 quenched the two films, and PET-MAD relaxed them, and then, with every mass set to 25 u, melted the middle of the stack at 5000 K, held it at 3200 K for 4.5 ps, cooled it to 1400 K in 9 ps and then to 100 K, and relaxed it. r²SCAN at 500 eV (PAW, Γ point, dipole correction) then relaxed it for up to 12 steps, towards 0.12 eV/Å. Atoms tagged 0 stayed where the potentials put them, and those tagged 2 moved as one body. The undoped stacks' and crystalline oxides' values were calculated beforehand in the DFT code, with the same PAW files. A threshold shift is the vacuum step of a blank, which is the same stack with a layer of HfO₂, less this stack's.", "check_against_measurements": "This method missed its check: for six elements, differences between mean shifts were 0.32 V off, where 0.25 was allowed and predicting no change gives 0.44. That supports a large change's direction, and not its size. The other quantities are unchecked. Measured with Sr alone, in other stacks: the most negative of five caps of unknown dose (Kirsch et al., Applied Physics Letters, 2008), whose shifts were 0.25 to 0.6 V in size (Sivasubramani et al., VLSI Symposium 2007). No measured shift was compared for Zr.", "limits": "There is no silicon channel, gate metal or fixed charge, and the layer was put at the interface by hand. The potentials have no explicit long-range electrostatics. PET-MAD's energies favour large dipoles more than r²SCAN's do, so it probably exaggerates differences between layers. The slab's free faces can set its gap. The melt's height is fixed by an assumed volume for each oxide, which the added thickness mostly repeats.", "note": "This is one small glass. Its step scatters from glass to glass by 0.6 to 1.2 V, depending on the layer, so only the mean of many is a prediction. A state's shares are as the DFT code divides it among the atoms, and another division would give other shares.", "zero_of_the_shifts": "The blank only adds HfO₂ to HfO₂, which should shift nothing, yet its vacuum step lies 0.26 ± 0.05 V from that of the stack with no layer, for an unknown cause. So the zero of these shifts is unsure by about that much, and those from the blank were mostly more negative than the measured ones.", "threshold_shift_of_all_cells_V": {"mean": -0.602, "standard_error": 0.078, "cells": 128, "mean_from_the_stack_with_no_layer": -0.338}, "r2SCAN": {"vacuum_step_hafnia_less_silica_eV": -0.143, "slab_gap_eV": 4.294, "highest_filled_state_shares": {"O": 0.95, "Si": 0.0, "Hf": 0.03, "Zr": 0.01, "Sr": 0.01}, "lowest_empty_state_shares": {"O": 0.68, "Si": 0.27, "Hf": 0.01, "Zr": 0.01, "Sr": 0.02}, "threshold_shift_V": -1.712, "largest_force_left_eV_per_angstrom": 0.096, "dopants": {"Sr": {"effective_coordination_number": 5.49, "oxygen_bond_angstrom": 2.503, "share_of_its_oxygens_on_Si": 0.55, "share_of_its_oxygens_on_Hf": 0.41}, "Zr": {"effective_coordination_number": 5.11, "oxygen_bond_angstrom": 2.062, "share_of_its_oxygens_on_Si": 0.26, "share_of_its_oxygens_on_Hf": 0.63}}, "Si_O_Si_bridges": 44, "oxygens_on_one_Si": 8, "O_O_bonds": 0}, "structure_from_the_learned_potentials": {"cell_angstrom": [10.5, 10.5, 29.0], "elements": "O O O O O O O O O O Si O O Si O Si O Si Si Si O O Si O Si Si O O O O O O O O O Si Si Si Si O O O O Si Si Si Si O O O O O O Si O Si Si Si O Si Si O O O Si O O O O O O O Hf O O Hf O O O Hf Hf O Hf O Hf Hf Hf Hf O Hf O O Hf O O O Hf Hf Hf O O O O O O O O O O O O Hf Hf O Hf Hf O O O Hf O O Hf O O O O O Hf O O O O O O Hf O O Hf O O O O Hf O Zr Sr O O O Zr O Zr O Sr O O Sr Sr O O O O Zr", "tags": "00000010100110011001011100111000000101111111001101010010101110101011111111121122221111221121212211222221111222121122121111112121212212212211222211111111111111111111", "positions_angstrom": [[5.554, 1.892, 6.278], [6.562, 4.452, 5.77], [10.26, 9.547, 7.716], [0.335, 1.472, 8.834], [4.855, 10.169, 7.643], [3.696, 0.195, 5.302], [9.854, 5.55, 10.749], [0.95, 10.071, 5.389], [2.712, 7.115, 13.246], [6.982, 8.707, 7.744], [5.445, 3.518, 6.572], [4.941, 6.018, 13.677], [1.962, 0.824, 12.439], [2.313, 3.588, 6.206], [0.058, 5.784, 7.981], [5.255, 6.938, 9.982], [8.386, 4.308, 15.74], [0.138, 5.9, 6.367], [1.889, 1.726, 8.438], [7.924, 8.051, 11.368], [4.656, 7.613, 8.548], [1.097, 7.22, 9.812], [4.252, 7.088, 12.734], [7.74, 3.756, 9.917], [2.177, 0.62, 5.762], [10.296, 10.442, 9.044], [8.093, 4.466, 12.414], [0.17, 2.223, 11.292], [8.07, 1.918, 11.807], [8.821, 9.131, 5.685], [3.919, 3.954, 6.114], [5.776, 3.847, 8.162], [0.394, 7.495, 6.017], [2.238, 0.575, 7.37], [6.264, 9.827, 5.502], [5.647, 9.68, 11.674], [7.304, 8.705, 6.13], [1.806, 2.081, 11.416], [0.56, 5.689, 9.578], [3.843, 2.477, 14.646], [9.021, 0.378, 9.986], [8.367, 6.97, 12.487], [6.726, 7.483, 10.412], [1.326, 7.846, 13.67], [7.601, 5.665, 6.212], [6.919, 4.729, 8.966], [9.422, 1.145, 11.389], [4.897, 8.567, 12.609], [7.612, 5.646, 7.835], [1.676, 4.646, 9.842], [9.173, 5.46, 5.766], [9.915, 0.1, 12.56], [2.057, 3.175, 7.753], [10.387, 9.056, 6.173], [0.803, 9.721, 10.126], [5.102, 0.3, 6.158], [9.269, 5.575, 12.284], [5.566, 8.991, 8.508], [4.128, 6.708, 11.109], [0.806, 0.253, 13.416], [7.416, 3.365, 11.492], [7.103, 7.134, 5.675], [1.573, 9.422, 13.98], [1.957, 2.213, 5.34], [0.316, 8.278, 10.71], [1.336, 4.87, 5.856], [5.428, 9.561, 10.038], [9.206, 8.285, 10.422], [0.479, 7.933, 12.279], [0.797, 7.104, 14.967], [2.578, 1.766, 9.927], [7.244, 9.413, 11.958], [4.764, 3.302, 18.367], [1.028, 9.566, 16.654], [8.368, 7.229, 19.857], [1.39, 7.458, 22.166], [6.381, 4.386, 17.67], [0.28, 1.771, 17.794], [8.389, 6.092, 23.642], [10.14, 4.793, 23.27], [4.892, 2.208, 22.169], [4.892, 6.089, 23.638], [10.085, 5.819, 19.506], [6.015, 1.666, 17.822], [1.484, 3.529, 17.819], [8.44, 8.172, 17.782], [6.638, 10.041, 23.268], [6.642, 4.796, 23.269], [6.426, 1.199, 14.619], [6.516, 0.725, 19.586], [6.638, 8.569, 21.876], [8.267, 4.67, 19.465], [1.389, 2.207, 22.17], [1.413, 7.204, 20.066], [1.388, 8.898, 23.691], [8.387, 0.84, 23.645], [4.896, 8.647, 18.326], [10.292, 0.838, 19.593], [10.137, 10.043, 23.269], [3.14, 3.318, 21.884], [10.14, 3.319, 21.882], [8.386, 8.898, 23.688], [4.893, 3.649, 23.695], [6.964, 9.662, 18.423], [1.386, 10.001, 19.81], [4.917, 7.256, 20.012], [3.096, 2.056, 17.946], [4.886, 0.839, 23.64], [10.14, 8.568, 21.879], [3.139, 8.57, 21.878], [0.506, 1.08, 14.769], [8.389, 7.457, 22.163], [3.138, 5.928, 19.512], [6.477, 7.164, 17.886], [4.888, 7.457, 22.164], [3.141, 4.793, 23.271], [1.436, 2.032, 20.081], [1.39, 6.088, 23.639], [10.341, 7.206, 18.041], [6.609, 5.867, 19.494], [1.382, 4.747, 19.478], [3.305, 4.601, 17.833], [1.442, 8.581, 18.358], [1.207, 4.271, 15.991], [8.39, 3.65, 23.695], [8.379, 1.668, 19.924], [10.137, 6.04, 21.683], [8.399, 9.585, 16.133], [8.39, 2.206, 22.17], [4.846, 2.055, 20.041], [1.389, 3.646, 23.698], [3.132, 0.791, 21.684], [3.171, 9.831, 18.066], [3.14, 6.042, 21.684], [10.135, 0.79, 21.685], [3.081, 0.7, 19.562], [4.889, 8.897, 23.692], [6.637, 0.791, 21.684], [8.255, 3.52, 17.526], [5.21, 9.49, 16.431], [1.386, 0.838, 23.643], [6.641, 6.041, 21.681], [6.642, 3.32, 21.881], [3.138, 10.044, 23.269], [9.68, 9.797, 18.45], [5.194, 2.052, 13.373], [3.819, 3.989, 10.131], [10.03, 4.52, 17.781], [5.0, 0.555, 12.112], [4.898, 4.725, 19.809], [6.757, 0.3, 16.334], [8.383, 1.637, 16.824], [10.025, 0.349, 16.428], [10.238, 5.279, 13.532], [2.557, 4.546, 14.061], [3.158, 7.367, 18.083], [5.849, 3.321, 11.858], [3.052, 0.319, 15.846], [6.513, 5.96, 15.583], [4.86, 10.029, 19.838], [2.686, 3.236, 12.069], [5.756, 5.428, 9.82], [8.61, 6.902, 16.217], [10.066, 5.568, 15.648]]}, "structure_after_r2SCAN": {"cell_angstrom": [10.5, 10.5, 29.0], "elements": "O O O O O O O O O O Si O O Si O Si O Si Si Si O O Si O Si Si O O O O O O O O O Si Si Si Si O O O O Si Si Si Si O O O O O O Si O Si Si Si O Si Si O O O Si O O O O O O O Hf O O Hf O O O Hf Hf O Hf O Hf Hf Hf Hf O Hf O O Hf O O O Hf Hf Hf O O O O O O O O O O O O Hf Hf O Hf Hf O O O Hf O O Hf O O O O O Hf O O O O O O Hf O O Hf O O O O Hf O Zr Sr O O O Zr O Zr O Sr O O Sr Sr O O O O Zr", "tags": "00000010100110011001011100111000000101111111001101010010101110101011111111121122221111221121212211222221111222121122121111112121212212212211222211111111111111111111", "positions_angstrom": [[5.554, 1.892, 6.278], [6.562, 4.452, 5.77], [10.26, 9.547, 7.716], [0.335, 1.472, 8.834], [4.855, 10.169, 7.643], [3.696, 0.195, 5.302], [9.781, 5.613, 10.738], [0.95, 10.071, 5.389], [2.695, 7.279, 13.195], [6.982, 8.707, 7.744], [5.445, 3.518, 6.572], [4.855, 6.015, 13.585], [2.018, 0.878, 12.337], [2.313, 3.588, 6.206], [0.058, 5.784, 7.981], [5.272, 6.963, 9.976], [8.24, 4.722, 15.725], [0.138, 5.9, 6.367], [1.889, 1.726, 8.438], [7.922, 8.13, 11.323], [4.656, 7.613, 8.548], [1.097, 7.199, 9.824], [4.22, 7.139, 12.676], [7.79, 3.772, 9.877], [2.177, 0.62, 5.762], [10.296, 10.442, 9.044], [8.011, 4.545, 12.377], [0.215, 2.3, 11.258], [8.107, 1.997, 11.785], [8.821, 9.131, 5.685], [3.919, 3.954, 6.114], [5.776, 3.847, 8.162], [0.394, 7.495, 6.017], [2.238, 0.575, 7.37], [6.264, 9.827, 5.502], [5.649, 9.747, 11.665], [7.304, 8.705, 6.13], [1.856, 2.157, 11.356], [0.503, 5.688, 9.594], [3.693, 2.771, 14.576], [9.03, 0.422, 9.972], [8.317, 7.054, 12.459], [6.737, 7.536, 10.363], [1.318, 8.017, 13.633], [7.601, 5.665, 6.212], [6.919, 4.729, 8.966], [9.446, 1.231, 11.347], [4.966, 8.571, 12.579], [7.612, 5.646, 7.835], [1.562, 4.586, 9.892], [9.173, 5.46, 5.766], [9.94, 0.168, 12.489], [2.057, 3.175, 7.753], [10.387, 9.056, 6.173], [0.83, 9.721, 10.087], [5.102, 0.3, 6.158], [9.196, 5.647, 12.278], [5.566, 8.991, 8.508], [4.101, 6.754, 11.057], [0.827, 0.396, 13.321], [7.403, 3.407, 11.448], [7.103, 7.134, 5.675], [1.562, 9.586, 13.931], [1.957, 2.213, 5.34], [0.317, 8.294, 10.682], [1.336, 4.87, 5.856], [5.418, 9.602, 10.026], [9.21, 8.324, 10.369], [0.45, 8.029, 12.257], [0.77, 7.288, 14.915], [2.616, 1.795, 9.887], [7.258, 9.496, 11.902], [4.664, 3.915, 18.238], [0.888, 9.941, 16.457], [8.245, 7.817, 19.662], [1.288, 8.107, 21.974], [6.251, 5.024, 17.562], [0.333, 2.122, 17.586], [8.287, 6.742, 23.45], [10.038, 5.442, 23.079], [4.79, 2.858, 21.977], [4.79, 6.739, 23.446], [9.942, 6.326, 19.368], [6.088, 2.386, 17.669], [1.386, 3.973, 17.819], [8.343, 8.678, 17.59], [6.536, 10.691, 23.076], [6.54, 5.446, 23.077], [6.351, 1.792, 14.454], [6.433, 1.324, 19.407], [6.536, 9.218, 21.684], [8.103, 5.248, 19.361], [1.287, 2.856, 21.978], [1.324, 7.81, 19.898], [1.286, 9.547, 23.499], [8.285, 1.489, 23.454], [4.793, 9.23, 18.15], [10.199, 1.364, 19.392], [10.035, 10.693, 23.077], [3.038, 3.968, 21.693], [10.038, 3.968, 21.691], [8.284, 9.548, 23.496], [4.791, 4.298, 23.504], [6.897, 10.272, 18.252], [1.278, 10.585, 19.677], [4.824, 7.881, 19.827], [3.071, 2.579, 17.8], [4.784, 1.489, 23.449], [10.038, 9.218, 21.687], [3.037, 9.219, 21.687], [0.521, 1.383, 14.555], [8.287, 8.106, 21.972], [3.01, 6.511, 19.346], [6.363, 7.77, 17.681], [4.786, 8.107, 21.972], [3.039, 5.442, 23.079], [1.308, 2.662, 19.851], [1.288, 6.738, 23.447], [10.239, 7.65, 17.886], [6.478, 6.485, 19.321], [1.263, 5.342, 19.38], [3.151, 5.133, 17.73], [1.31, 9.113, 18.231], [1.081, 4.59, 15.958], [8.288, 4.299, 23.504], [8.301, 2.302, 19.666], [10.035, 6.69, 21.492], [8.286, 10.085, 15.944], [8.288, 2.856, 21.979], [4.769, 2.651, 19.865], [1.287, 4.296, 23.507], [3.03, 1.44, 21.492], [3.019, 10.35, 17.948], [3.038, 6.691, 21.493], [10.033, 1.44, 21.494], [2.982, 1.259, 19.396], [4.787, 9.547, 23.5], [6.535, 1.441, 21.493], [8.043, 3.946, 17.516], [5.102, 10.157, 16.299], [1.284, 1.488, 23.451], [6.539, 6.69, 21.489], [6.54, 3.969, 21.69], [3.036, 10.694, 23.077], [9.611, 10.271, 18.29], [4.947, 2.304, 13.204], [3.783, 4.09, 10.004], [9.888, 4.87, 17.756], [5.004, 0.599, 12.16], [4.773, 5.335, 19.68], [6.712, 0.885, 16.165], [8.388, 2.111, 16.678], [9.958, 0.794, 16.238], [10.167, 5.409, 13.525], [2.317, 4.713, 13.961], [3.06, 7.913, 17.898], [5.81, 3.363, 11.644], [2.904, 0.79, 15.768], [6.441, 6.377, 15.437], [4.768, 10.644, 19.628], [2.824, 3.258, 12.003], [5.778, 5.457, 9.818], [8.531, 7.347, 16.074], [9.953, 5.887, 15.667]]}, "run_times": ["melt and quench of 2 cells with the learned potential PET-MAD, 64 runs (164 atoms): 3,184 to 4,962 s each on 4 vCPUs (AMD EPYC, Intel Xeon).", "r²SCAN relaxation, 128 runs (164 atoms): 120 to 1,260 s each on 16 vCPUs (AMD EPYC, Intel Xeon).", "HSE06 single point, 4 runs (164 atoms): 461 to 1,024 s each on 16 vCPUs (AMD EPYC, Intel Xeon)."]}